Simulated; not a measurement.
{"formula": "Ti6IrCu", "space_group": "I4/mmm", "property": "Mössbauer parameters", "of": {"nucleus": "193Ir"}, "method": {"name": "r²SCAN", "program": "dft", "known_error": "These runs use's own PAW data, which differ from the ground state's."}, "notes": ["Spin–orbit coupling is left out, which can move the gradients at and beside Ir. In our tests it moved some heavy elements' by next to nothing, and Bi's in Bi₂Se₃ by over half."], "values": {"sites": {"Ir": {"isomer_shift_mm_per_s": 2.48, "quadrupole_splitting_mm_per_s": -2.46, "Vzz_1e21_V_per_m2": -15.9, "asymmetry": 0, "Vzz_axis": "along c"}}}, "structure": {"cell": {"a": 4.283, "c": 13.735}, "sites": [["Ti", "4e", 0, 0, 0.2497], ["Ti", "8g", 0, 0.5, 0.1154], ["Ir", "2a", 0, 0, 0], ["Cu", "2b", 0, 0, 0.5]], "relaxed_in": "r²SCAN", "starting_structure": "a calculated one from the Alexandria database"}, "ground_state": {"method": "r²SCAN", "program": "dft", "energy_above_hull_meV_per_atom": 44, "magnetic_order": "none"}, "notes_on_the_results": {"notes": ["The parameters are for atoms at rest. Velocities are for the γ ray of 73 keV. The splitting has the sign of eQVzz, for the ground level's tabulated quadrupole moment Q of +751 mb (Stone, IAEA, INDC(NDS)-0833, 2021).", "By Löwdin's projections in the DFT code, Ir's d orbitals hold 8.06 electrons, and dxy + dx²−y² − (dxz + dyz)/2 − dz² is +0.05, with z along the axis of Vzz. These counts move charge from anions to cations, so they compare only between sites with like neighbours, and to about 0.03 electron. A positive imbalance makes Vzz more positive, but uneven p orbitals, which aren't counted, often outweigh it.", "The isomer shift is against Ir metal, from the density at the nucleus by a straight line that is fitted to the measured shifts of 7 sites. So few sites make the known error itself unsure, and five of them are complex ions, which we calculated in salts of our own choice."]}, "run_times": {"this_property": ["r²SCAN single point with electric field gradients (8 atoms, 3,200 k-points): 96 s on 4 vCPUs (Intel Xeon).", "r²SCAN single point with electric field gradients on a coarser k-mesh as a check (8 atoms, 1,728 k-points): 30 s on 4 vCPUs (Intel Xeon).", "r²SCAN single point (8 atoms, 800 k-points): 16 s on 4 vCPUs (AMD EPYC).", "Together these used 9.5 vCPU-minutes."]}}